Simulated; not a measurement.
{"formula": "LaCo3", "space_group": "R-3m", "property": "magnetic moments under pressure", "method": {"name": "r²SCAN, from cells of slightly less and more volume with the shape and atoms relaxed, at 0 K", "program": "dft", "known_error": "In our tests of r²SCAN on three strongly magnetic metals, the net moment's fall with pressure was within 12% of the measured one in two of them, but three times too small in YFe₂, and in 29 crystals whose d ln m/d ln V was 1 or more, another meta-GGA found no magnetic order in half, and typically differed by a factor of two in the rest."}, "notes": ["The remaining notes are on the crystal's structure and ground state.", "r²SCAN can give a metal moments that are too large, or that the real one lacks, and can choose the wrong order."], "caution": "The crystal's structure or ground state is in some doubt; see the notes after the results.", "values": {"log_moment_slope_with_log_volume": 0.85, "hydrostatic_bulk_modulus_GPa": 88.1}, "structure": {"cell": {"a": 4.073, "c": 15.129}, "sites": [["La", "3a", 0, 0, 0], ["Co", "3b", 0, 0, 0.5], ["Co", "6c", 0, 0, 0.1865]], "relaxed_in": "r²SCAN", "starting_structure": "a calculated one from the Alexandria database"}, "ground_state": {"method": "r²SCAN", "program": "dft", "energy_above_hull_meV_per_atom": 0, "magnetic_order": "antiferromagnetic"}, "notes_on_the_results": {"notes": ["With 2% less and more volume (steps of 0.02 in ln V), and the shape and atoms relaxed, in the same magnetic order, the pressure changes by +1.83 and −1.69 GPa, which is a bulk modulus of 88.1 GPa. Each 1% of volume changes a by 0.24% and c by 0.52%.", "The integral of the spin density's size, which is 1.60 μB per atom, changes by −1.73% when squeezed and by +1.68% when stretched, so d ln m/d ln V is 0.85.", "The remaining notes are on the crystal's structure and ground state.", "Learned potentials relaxed some other structures of this formula and put them higher, and DFT didn't calculate them, so one may still be lower."]}, "run_times": {"this_property": ["r²SCAN relaxation in a fixed cell, 5 runs (8 atoms, 722 k-points, spin-polarised): from 12 s (2 steps) to 24 s (3 steps) on 16 vCPUs (AMD EPYC), summing to 98 s."]}}